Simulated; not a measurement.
{"property": "how strain changes a hop's barrier", "host": "wurtzite BeO", "formula": "BeO", "defect": "an interstitial Zn", "symbol": "Zn_i", "method": "Plane-wave PAW DFT, in a supercell of 224 sites with one k-point away from Γ, Gaussian smearing of 0.01 eV and no symmetry, at 0 K and without vibrations, dispersion or spin–orbit coupling. The starts are the lowest form and the highest saddle of the lowest path for long-range travel that a search with elastic bands had found in r²SCAN, without strain and with an older build. r²SCAN relaxed the atoms to 0.005 eV/Å without strain, and to 0.01 at each strain of the series. The saddle, to twice those forces, came from a minimum-mode search that tested its curvature and order once but not its ends, and was mostly followed by relaxations across that mode and our own Newton steps along it. HSE06 and PBEsol each moved the atoms again, without strain. Each method has its own lattice and elastic constants, and its cutoff's middle is 570 eV in r²SCAN, 510 eV in HSE06 and 510 eV in PBEsol. Each relaxed cell was searched for lower electronic states. A strained one starts from the unstrained structure and magnetic order, so another form may come lower under strain. Dipoles come from the stress less the perfect supercell's, averaged over the defect's own symmetry. Charged formation energies have Kumagai and Oba's correction, with r²SCAN's static permittivity and its slope in the strain. Their dipoles take the band edge's own slope, in place of the program's estimated offset. A barrier is a plain difference of energies.", "known_error": "This kind missed its check against measurements. The main methods missed five measured migration volumes, all small, by 93% of their mean size on average. Only one was in a host with a gap, germanium, where r²SCAN has the right sign but over twice the size. No saddle's anisotropy was checked. A migration volume can depend on the supercell's size, mostly in oxides and Ge. In r²SCAN a larger supercell changed 13 of 77 migration volumes by over 10% and 0.5 Å³, with a median of 19% among those. Ten of them were among the 32 in oxides, and two among the five in Ge.", "definitions": "Strain and stress are positive in tension. The conventional cell's a lies along x and its b in the plane of x and y, and tensors are listed as xx, yy, zz, yz, xz and xy. The elastic dipole is minus the formation energy's slope in the strain, with the atoms' chemical potentials fixed. The relaxation volume is that energy's slope in the pressure, where 1 Å³ is 6.24 meV/GPa. It's the crystal's change of volume at a fixed number of sites. An atom's listed neighbours are only its nearest, and may leave out bonds that are over about a tenth longer. A charged defect's values depend on where its electrons go, and have the Fermi level tied to the valence band's top unless they name the conduction band. Where a strain splits either edge, dipoles and slopes take its mean. The barrier is the saddle's energy over the lowest form's, which needn't lie beside it, and leaves out the defect's formation. The migration dipole is the saddle's less the mean over the lowest form's orientations, and a positive migration volume means that pressure raises the barrier. Under biaxial strain the crystal is a film on the named plane with a free face, and under uniaxial stress a bar along the named direction with free sides, both by linear elasticity. Slopes are for the printed orientation under each equivalent plane or direction. The series takes at each sign the one that lowers the energy most, as if the defect could turn, and does so for the form and the saddle separately, so it gives the easiest copy of this hop, which needn't be enough for long-range travel. The barrier's slopes hold only while a strain splits the lowest form's orientations by less than kT.", "notes": ["In its lowest form the added Zn has taken a site of Be, and the lattice nearby has made room for the Be that it ousted.", "This charge needn't be the stable one at a given Fermi level.", "Without strain, one such path runs only within one plane, or any equivalent one, and the search found none as low that spreads further."], "host_crystal": {"space_group": "P6_3mc", "a_b_c_Å": {"r²SCAN": [2.691, 2.691, 4.371], "HSE06": [2.684, 2.684, 4.357], "PBEsol": [2.692, 2.692, 4.371]}, "volume_per_atom_Å3": {"r²SCAN": 6.85, "HSE06": 6.8, "PBEsol": 6.86}, "bulk_modulus_GPa": {"r²SCAN": 225, "HSE06": 228, "PBEsol": 217}, "elastic_constants_in_r²SCAN_GPa": {"C11": 462, "C12": 125, "C13": 87, "C33": 501, "C44": 149, "C66": 168}, "band_gap_eV": {"r²SCAN": 8.56, "HSE06": 9.65, "PBEsol": 7.52}, "gap_under_pressure_meV_per_GPa": {"r²SCAN": 49.3, "HSE06": 50.0, "PBEsol": 48.1}}, "lowest_form": {"charge": 2, "net_spin_μB": 0, "structure_in_r²SCAN": {"point_group_within_0.1_Å": "1", "in_words": "One Zn has 4 O at 1.87 to 1.93 Å, and lies on a site of Be, which in the perfect crystal has 4 neighbours at a mean 1.65 Å. One Be lies between the sites, with 3 O at 1.55 to 1.60 Å and 1 O at 1.75 Å. One Be lies between the sites, with 1 O at 1.52 Å, 3 O at 1.71 to 1.80 Å and 2 Be at 2.06 to 2.10 Å. A site of Be, which in the perfect crystal has 4 neighbours at a mean 1.65 Å, is empty, with 1 O at 1.53 Å and 3 O at 1.70 to 1.79 Å from its middle.", "nearest_atoms_Å": ["Be 0.06 -0.85 -0.86", "Be 1.13 -0.02 0.86", "Zn -1.27 1.60 0.01", "O 0.12 -0.69 1.78", "O 0.33 0.69 -0.54", "O -1.31 -1.53 -0.62", "O 1.48 -1.52 -0.57", "O 1.41 1.51 1.58", "O 0.09 -0.75 -2.61", "O 2.65 -0.69 1.55", "O -1.25 3.36 -0.62", "O -2.79 0.71 -0.62", "O -1.28 1.61 1.89", "Be 1.56 1.73 -0.14", "Be -0.01 0.85 2.39"]}, "Bader_charges_and_volumes_in_r²SCAN": "Zn +1.31 e and 8.7 Å³; Be +1.75 e and 1.3 Å³; Be +1.76 e and 1.3 Å³; the perfect host's Be +1.76 e and 1.4 Å³; the perfect host's O -1.76 e and 12.3 Å³", "elastic_dipole_eV": {"r²SCAN": [18.4, 17.9, 31.8, 0.4, -2.4, 0.9], "HSE06": [18.9, 18.4, 31.6, 0.4, -2.3, 0.9], "PBEsol": [17.6, 16.8, 30.9, 0.1, -1.9, 0.9]}, "relaxation_volume_Å3": {"r²SCAN": 16.2, "HSE06": 16.1, "PBEsol": 16.0}, "relaxation_volume_with_the_Fermi_level_at_the_conduction_band_Å3": {"r²SCAN": 32.0, "HSE06": 32.1, "PBEsol": 31.4}}, "saddle": {"charge": 2, "net_spin_μB": 0, "structure_in_r²SCAN": {"point_group_within_0.1_Å": "1", "in_words": "One Zn lies between the sites, with 3 O at 1.77 to 1.94 Å and 4 Be at 2.13 to 2.37 Å. One Be lies between the sites, with 3 O at 1.49 to 1.57 Å, 2 Be at 1.95 to 1.99 Å and 1 Zn at 2.13 Å. A site of Be, which in the perfect crystal has 4 neighbours at a mean 1.65 Å, is empty, with 4 O at 1.75 to 2.03 Å from its middle. The host's other largest moves are O by 0.38 Å, Be by 0.32 Å and Be by 0.31 Å.", "nearest_atoms_Å": ["Be -0.47 -0.51 -0.95", "Zn 0.30 0.62 0.69", "O 0.13 -1.75 -0.38", "O -1.30 0.68 -0.41", "O 0.11 -0.14 -2.36", "O 0.16 -0.14 2.29", "O 1.74 0.81 -0.39", "Be 0.22 -1.92 -2.10", "Be -1.34 0.81 -2.17", "Be 1.65 2.36 0.20", "Be 1.59 0.65 2.62", "Be -1.25 2.36 0.24"]}, "Bader_charges_and_volumes_in_r²SCAN": "Zn +1.24 e and 8.2 Å³; Be +1.74 e and 1.3 Å³", "elastic_dipole_eV": {"r²SCAN": [18.6, 17.6, 35.1, -1.0, 0.9, 0.7], "HSE06": [19.1, 18.0, 34.7, -1.0, 1.0, 0.6], "PBEsol": [17.7, 17.0, 34.4, -0.9, 0.8, 0.5]}, "relaxation_volume_Å3": {"r²SCAN": 16.9, "HSE06": 16.8, "PBEsol": 17.0}, "relaxation_volume_with_the_Fermi_level_at_the_conduction_band_Å3": {"r²SCAN": 32.7, "HSE06": 32.8, "PBEsol": 32.4}}, "hop": {"largest_moves_between_its_ends": "Be by (-1.3, -0.7, -0.2) Å, Zn by (0.0, -1.3, -0.5) Å and Be by (0.0, 0.0, 0.9) Å", "barrier_eV": {"r²SCAN": 1.08, "HSE06": 1.16, "PBEsol": 1.04}, "migration_dipole_eV": {"r²SCAN": [0.5, -0.6, 3.3, -1.0, 0.9, 0.7], "HSE06": [0.5, -0.7, 3.1, -1.0, 1.0, 0.6], "PBEsol": [0.5, -0.2, 3.5, -0.9, 0.8, 0.5]}, "migration_volume_Å3": {"r²SCAN": 0.8, "HSE06": 0.7, "PBEsol": 0.9}, "slopes_of_the_barrier": {"meV_per_%_of_biaxial_strain": {"(0 0 1)": {"r²SCAN": 13, "HSE06": 13, "PBEsol": 10}}, "meV_per_%_of_strain_under_uniaxial_stress": {"[1 0 0]": {"r²SCAN": -2, "HSE06": -2, "PBEsol": -1}, "[1 1 0]": {"r²SCAN": 1, "HSE06": 2, "PBEsol": 1}, "[0 1 0]": {"r²SCAN": 15, "HSE06": 15, "PBEsol": 12}}}, "classical_rates_with_an_assumed_prefactor_of_1e13_per_s": {"at_400_°C": {"log10_of_hops_per_s": {"r²SCAN": 4.9, "HSE06": 4.3, "PBEsol": 5.2}, "factor_at_1_GPa_of_pressure": {"r²SCAN": 0.92, "HSE06": 0.93, "PBEsol": 0.9}, "range_of_the_methods_in_decades": 0.9}}}, "agreement_of_the_methods": "Each of the defect's volumes and slopes has 3 methods. Of the 7 that aren't close to zero, they agree on every sign, and their range is a median 2% of the largest size.", "series_in_r²SCAN": {"hydrostatic_pressure": {"volume_change_%": [-1.5, 0.0, 1.5], "pressure_GPa": [3.47, 0.0, -3.27], "lowest_form": {"mean_distance_from_Zn_to_its_4_nearest_O_Å": [1.878, 1.886, 1.895]}, "saddle": {"mean_distance_from_Zn_to_its_3_nearest_O_Å": [1.839, 1.843, 1.848]}, "barrier_eV": [1.1, 1.083, 1.069]}, "biaxial_strain_on_(0 0 1)": {"strain_%": [-2.0, -1.0, 0.0, 1.0, 2.0], "stress_GPa": [-12.19, -5.82, 0.0, 5.32, 10.16], "volume_change_per_unit_strain": 1.65, "lowest_form": {"mean_distance_from_Zn_to_its_4_nearest_O_Å": [1.867, 1.876, 1.886, 1.897, 1.908]}, "saddle": {"mean_distance_from_Zn_to_its_3_nearest_O_Å": [1.835, 1.839, 1.843, 1.847, 1.85]}, "barrier_eV": [1.032, 1.065, 1.083, 1.091, 1.09]}, "uniaxial_stress_along_[1 0 0]_unless_another_is_named": {"strain_%": [-1.0, 0.0, 1.0], "stress_GPa": [-4.33, 0.0, 4.08], "volume_change_per_unit_strain": 0.62, "lowest_form": {"direction": ["[0 1 0]", null, "[1 1 0]"], "mean_distance_from_Zn_to_its_4_nearest_O_Å": [1.882, 1.886, 1.89]}, "saddle": {"direction": ["[0 1 0]", null, "[1 0 0]"], "mean_distance_from_Zn_to_its_3_nearest_O_Å": [1.843, 1.843, 1.848]}, "barrier_eV": [1.08, 1.083, 1.089]}}, "run_times": ["r²SCAN relaxation and search for lower states of the perfect supercell, in the DFT code (224 atoms): 176 s on 8 vCPUs (AMD EPYC).", "r²SCAN relaxation and search for lower states, in the DFT code (225 atoms): 175 s on 8 vCPUs (AMD EPYC 9755).", "r²SCAN relaxations and searches for lower states under strain of the perfect supercell, in the DFT code, 5 runs (224 atoms): 192 to 613 s each on 8 vCPUs (AMD EPYC).", "r²SCAN relaxations and searches for lower states under strain, in the DFT code (225 atoms): 1,007 s on 8 vCPUs (AMD EPYC 9755).", "r²SCAN saddle search and search for lower states, in the DFT code (225 atoms): 697 s on 8 vCPUs (AMD EPYC 9755).", "r²SCAN saddle searches and searches for lower states under strain, in the DFT code (225 atoms): 1,222 s on 8 vCPUs (AMD EPYC 9755).", "HSE06 relaxation and search for lower states of the perfect supercell, in the DFT code (224 atoms): 24 s on one H200.", "HSE06 relaxation and search for lower states, in the DFT code (225 atoms): 24 s on one H100.", "HSE06 saddle search and search for lower states, in the DFT code (225 atoms): 37 s on one H100.", "PBEsol relaxation and search for lower states of the perfect supercell, in the DFT code (224 atoms): 72 s on 8 vCPUs (AMD EPYC).", "PBEsol relaxation and search for lower states, in the DFT code (225 atoms): 81 s on 8 vCPUs (AMD EPYC 9755).", "PBEsol saddle search and search for lower states, in the DFT code (225 atoms): 131 s on 8 vCPUs (AMD EPYC 9755)."]}